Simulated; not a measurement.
{"formula": "Ba5SrAu4", "space_group": "C2/m", "property": "orbital make-up of the electronic states", "method": {"name": "r²SCAN, with Löwdin's projections of the states", "program": "our DFT code", "known_error": "In our tests on 61 crystals, our DFT code and VASP agreed within 0.05 eV on a centre and 1 point on a share nine times in ten, but another choice of orbitals often changes a share by 10 to 60% of itself, and typically moves a centre by 0.1 eV, or by 0.3 for an early metal's d and 0.7 for a metal's p."}, "notes": ["Our DFT code projects the states on free atoms' orbitals, made orthogonal by Löwdin's method, and our own script averages over energy, so counts and shares are approximate.", "A shell's centre is the mean energy of the middle 80% of its filled states, over all its element's atoms, and its marks are the means around their 10% and 90% points. Its count includes its share of the bonds, so a formally empty shell has one too.", "Energies are from the Fermi level, and states are counted down to −12 eV, or −17 for Ba 5p. A shell may have gaps between its marks, so its centre is a mean and needn't be a level. Weight in a distant band can pull a mark far out, and the centre too.", "Densities of states are of both spins, and are converged to about 5%, except beside narrow peaks and in dips. Those at the Fermi level are averaged over about 0.1 eV, so beside a steep edge they take in its tail.", "The rest of the states lies in shells that aren't named, such as most elements' outer s, or in no orbital, as between the atoms. Most metals' empty p shells aren't projected on, so their neighbours' counts and shares take in part of that weight.", "The empty d shells of Ba and Sr are projected on for the shares, and not for the counts.", "The d shells of Ba and Sr are wide enough to take in part of the neighbours' states, so their weight at the Fermi level can be too high.", "These states are calculated without spin–orbit coupling, which would split Au 5d and Ba 5p."], "structure": {"cell": {"a": 20.308, "b": 4.69, "c": 9.349, "beta": 103.89}, "sites": [["Ba", "2a", 0, 0, 0], ["Ba", "4i", 0.3339, 0, 0.6511], ["Ba", "4i", 0.3374, 0, 0.1766], ["Sr", "2c", 0, 0, 0.5], ["Au", "4i", 0.1658, 0, 0.5898], ["Au", "4i", 0.4994, 0, 0.7449]], "relaxed_in": "r²SCAN", "starting_structure": "a calculated one from the Alexandria database"}, "values": {"filled_shells": {"Ba 5p": {"electrons_per_atom": 6.0, "centre_eV": -14.54, "lower_mark_eV": -14.7, "upper_mark_eV": -14.4}, "Au 5d": {"electrons_per_atom": 9.9, "centre_eV": -4.83, "lower_mark_eV": -5.0, "upper_mark_eV": -4.6}}, "states_at_the_fermi_level_per_eV_per_atom": 0.65, "mean_states_per_eV_per_atom_in_ranges_from_the_fermi_level": {"−1.5 to 0 eV": 0.53, "−0.3 to 0 eV": 0.62, "0 to 0.3 eV": 0.78, "0 to 1.5 eV": 1.29}, "shares_at_the_fermi_level_percent": {"Ba 5d": 56, "Sr 4d": 7, "Au 5d": 1, "the rest": 35}, "states_at_the_fermi_level_per_eV_per_atom_of_its_element": {"Ba 5d": 0.74, "Sr 4d": 0.46, "Au 5d": 0.021}}, "ground_state": {"method": "r²SCAN", "program": "our DFT code", "energy_above_hull_meV_per_atom": 29, "magnetic_order": "none"}, "notes_on_the_results": {"notes": ["Within 1.5 eV of the Fermi level the density of states, per eV and atom and averaged over about 0.1 eV, is highest (1.77) at +1.15 eV. Within 1.5 eV of the Fermi level it is lowest (0.13) at the lower end of that range."]}, "run_times": {"this_property": ["Our DFT code, r²SCAN single point with density of states, 2 runs (10 atoms, 256 k-points, 1,800-point k-mesh for the density of states): 1.8 to 2.0 min each on 16 vCPUs (AMD EPYC).", "Of these, the runs added for the analysis of the shells (methods run: r²SCAN) used 32 vCPU-minutes.", "Of these, the runs added for the analysis of the Fermi level (methods run: r²SCAN) used 28 vCPU-minutes.", "A calculation may also rest on runs that weren't added for it."]}}